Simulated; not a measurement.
{"formula": "K3NaSn3Se8", "space_group": "P4/nbm", "property": "large polarons", "method": {"name": "r²SCAN+rVV10, by Fröhlich's model and Feynman's solution of it, from the band masses, the Born charges and the vibrations at Γ, with the response to a field in r²SCAN", "program": "dft", "known_error": "In our tests on six simple semiconductors and halides, the electrons' coupling lay within 20% of the value that follows from measurements in five (listed by Devreese, arXiv:cond-mat/0004497) and was half of it in CuCl (whose measured phonon we took from memory), and holes, edges of d or f bands and compounds of Pb, Bi or Po weren't tested."}, "notes": ["Spin–orbit coupling is left out. Where an edge is made of the levels of Sn or Se, other than s levels, it can change that carrier's mass severalfold, and the other values change with the mass.", "Masses are in electron masses, at the polar phonons' energy from each band edge, and α is the Fröhlich coupling. The model leaves out short-range forces, which can trap a carrier whatever its α.", "Here k is in the reciprocal vectors of the cell that is given.", "The remaining notes are on the crystal's structure and ground state.", "The gap in r²SCAN+rVV10 is typically 20 to 30% too narrow, by our tests."], "structure": {"origin_choice": 2, "cell": {"a": 8.1, "c": 13.712}, "sites": [["K", "2a", 0.25, 0.25, 0], ["K", "4g", 0.25, 0.25, 0.2743], ["Na", "2c", 0.75, 0.25, 0], ["Sn", "2d", 0.75, 0.25, 0.5], ["Sn", "4h", 0.75, 0.25, 0.2445], ["Se", "8m", 0.0671, 0.9329, 0.145], ["Se", "8m", 0.0837, 0.9163, 0.6232]], "relaxed_in": "r²SCAN+rVV10", "starting_structure": "a measured one from the Crystallography Open Database"}, "values": {"electron_frohlich_coupling": 1.23, "electron_polaron_binding_meV": 26, "electron_polaron_mass_m_e": 0.5, "hole_frohlich_coupling": null, "hole_polaron_binding_meV": null, "hole_polaron_mass_m_e": null, "mean_longitudinal_polar_phonon_meV": 21}, "ground_state": {"method": "r²SCAN+rVV10", "program": "dft", "energy_above_hull_meV_per_atom": 0, "magnetic_order": "none"}, "notes_on_the_results": {"notes": ["ε∞ is 5.22 and ε₀ is 8.54, and 1/ε∞ − 1/ε₀, as a mean over directions, is 0.0742. The longitudinal polar modes that screen most lie between 11 and 32 meV.", "Electrons, at Γ: the conductivity mass is 0.40, and α uses ⟨√m⟩² = 0.40. Summed over the polar modes, α is 1.23, and with a mean phonon of 21 meV the length √(ħ/2mω) is 21.5 Å. The polaron is bound by 25.9 meV, and its mass is 0.50. Another valley at a point near k = (0.5, 0.5, 0.46), 0.09 eV further from the gap, is left out.", "Holes, at Γ: by our interpolation, one of their bands is flat, or curves the other way, in some direction, so no mass is given, and the model isn't applied.", "Each band within 0.12 eV of an edge is calculated out to 0.4 Å⁻¹ from it, and interpolated smoothly between the calculated directions. The conductivity mass is from the carriers' mean squared speed in those bands, by Boltzmann's weights. Their kT is set to two fifths of the phonons' energy, so that a parabolic band's current would be carried at that energy.", "For the coupling and the range of masses, a band is taken as a parabola in each direction, which understates α and the polaron's mass where it flattens further out. Where it doesn't reach the phonons' energy, the parabola is fitted where it comes nearest to that, and is rough. In the coupling, a split-off band counts by its Boltzmann factor at 300 K, or is left out if it's over 0.04 eV away and flat in some direction. A polaron's mass is the conductivity mass times the factor that Feynman's whole solution gives for the ellipsoid that best fits its band."]}, "run_times": {"this_property": ["r²SCAN+rVV10 finite-difference Γ-point phonons with their ground state (30 atoms, 16 k-points): 6.2 min on 16 vCPUs (Intel Xeon).", "r²SCAN DFPT permittivity and Born charges with their ground state (30 atoms, 16 k-points, further k-points of its own for the field's response): 78 s on 16 vCPUs (Intel Xeon).", "r²SCAN+rVV10 single point with band energies (30 atoms, 18 k-points, bands at 49 k-points): 60 s on 16 vCPUs (Intel Xeon).", "r²SCAN+rVV10 single point with band energies, 3 runs (30 atoms, 18 k-points): from 10 s (bands at 5 k-points) to 18 s (bands at 27 k-points) on 16 vCPUs (AMD EPYC), summing to 43 s.", "Together these used 2.5 vCPU-hours."]}}